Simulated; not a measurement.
{"formula": "Pd5InAl2", "space_group": "I4/mmm", "property": "Bader charges", "method": {"name": "r²SCAN, with Bader's analysis of the density", "program": "our DFT code", "known_error": "In our tests on over 100 crystals, our DFT code's and VASP's mean charges of an element differed by 0.01 e in the median, and by about 0.3 e at most, in perchlorates, where our DFT code's match a calculation with all the electrons."}, "notes": ["Sites are numbered by element in the order of the structure's list, and are given only where an element's atoms differ by 0.05 e or more.", "A Bader charge is not an oxidation state: in a salt it's usually smaller, and in an alloy it also counts how the atoms share the space.", "Our own script averages the atoms' charges, and gives any maximum of the density on a bond between two like atoms of a non-metal or metalloid to those atoms.", "Electrons between the atoms, as in an electride, count as an atom's unless the density has a maximum there."], "values": {"mean_charges_e": {"Pd": -0.95, "In": 0.75, "Al": 1.99}, "charges_of_unlike_sites_e": {"Pd1": -0.35, "Pd2": -1.1}, "mean_basin_volumes_Å3": {"Pd": 18.7, "In": 15.7, "Al": 5.5}}, "structure": {"cell": {"a": 4.085, "c": 14.451}, "sites": [["Pd", "2a", 0, 0, 0], ["Pd", "8g", 0, 0.5, 0.1415], ["In", "2b", 0, 0, 0.5], ["Al", "4e", 0, 0, 0.2473]], "relaxed_in": "r²SCAN", "starting_structure": "a calculated one from the Open Quantum Materials Database"}, "ground_state": {"method": "r²SCAN", "program": "our DFT code", "energy_above_hull_meV_per_atom": 2, "magnetic_order": "none"}, "run_times": {"this_property": ["Our DFT code, r²SCAN single point with Bader charges (8 atoms, 800 k-points): 26 s on 4 vCPUs (AMD EPYC)."]}}